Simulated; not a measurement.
{"formula": "Hf2NbC3", "space_group": "P-3m1", "property": "electron–phonon coupling and superconductivity", "method": {"name": "Harmonic phonons and their coupling to the electrons by linear response in r²SCAN, without spin–orbit coupling, and then the isotropic Eliashberg equations, with an assumed μ* of 0.13, the conventional value (arXiv:cond-mat/9604124), which we take at the phonons' root mean square energy", "program": "dft", "known_error": "In our tests on 39 superconductors it gave 0.3 to 5.5 times the measured transition temperature, and typically 1.3 times, on 20 its λ was typically 1.5 times the value inferred from experiment, and a few metals that hardly superconduct, or don't, got transitions of up to 12 K."}, "notes": ["The mesh of phonons stands for a supercell 14 Å wide. The electrons' smearing of 0.4 eV, with which the phonons were calculated, can hide a weak charge-density wave. For the sums over the Fermi surface, the phonons and their coupling were interpolated onto a much denser mesh.", "Our own script gets the gap at 0 K, which is Δ and not 2Δ, from the isotropic transition by Mitrović's fit, the coherence length from that gap, and the penetration depth from λ and the plasma energy, as means over directions for a crystal without defects."], "caution": "Some of these results are doubtful; see the notes after them.", "structure": {"cell": {"a": 3.24, "c": 7.945}, "sites": [["Hf", "2d", "1/3", "2/3", 0.3312], ["Nb", "1a", 0, 0, 0], ["C", "1b", 0, 0, 0.5], ["C", "2d", "1/3", "2/3", 0.8394]], "relaxed_in": "r²SCAN", "starting_structure": "a calculated one from the Open Quantum Materials Database"}, "values": {"electron_phonon_coupling_lambda": 0.54, "lambda_by_the_element_that_moves": {"Hf": 0.21, "Nb": 0.13, "C": 0.2}, "three_lowest_branches_share_of_lambda_percent": 24, "most_strongly_coupled_share_of_the_zone_that_gives_half_of_lambda_percent": 41, "superconducting_temperature_K": 3.1, "superconducting_temperature_at_other_mu_star_K": {"0.10": 5.0, "0.16": 1.7}, "superconducting_temperature_anisotropic_K": 3.2, "superconducting_temperature_by_mcmillans_formula_K": 3.8, "superconducting_temperature_by_allen_and_dynes_formula_K": 3.8, "superconducting_gap_meV": 0.47, "gap_spread_percent": 34, "london_penetration_depth_nm": 51, "coherence_length_nm": 190, "sommerfeld_coefficient_with_phonon_enhancement_mJ_per_K2_per_mol_of_formula_units": 5.4, "states_of_both_spins_at_fermi_level_per_eV_per_atom": 0.25, "plasma_energy_eV": 4.8, "root_mean_square_fermi_speed_1e6_m_per_s": 0.65, "coupling_weighted_logarithmic_mean_phonon_energy_meV": 30, "coupling_weighted_root_mean_square_phonon_energy_meV": 45, "lambda_times_mean_square_phonon_energy_meV2": 1100, "phonon_energy_below_which_half_of_lambda_lies_meV": 24, "highest_phonon_energy_meV": 88}, "ground_state": {"method": "r²SCAN", "program": "dft", "energy_above_hull_meV_per_atom": 0, "magnetic_order": "none"}, "notes_on_the_results": {"notes": ["The anisotropic transition temperature is from equations that let the gap vary over the Fermi surface, and follow the density of states away from the Fermi level. At a quarter of that temperature, the middle 90% of the states at the Fermi level have gaps of 0.42 to 0.58 meV, a spread of 34% of their mean.", "With an eighth of the points on the mesh for the Fermi surface, λ comes out within 1%, and the transition within 0.1 K. The full mesh's density of states is within 3% of the converged one. The phonons' own mesh wasn't refined. At q = (0, 0, 0.5) and q = (0.5, 0, 0.5) in the reciprocal axes of the cell that is given, where a distortion would double the primitive cell, the phonons are merely interpolated, so an instability there could be missed."]}, "run_times": {"this_property": ["r²SCAN single point, 2 runs (6 atoms): 3 s (144 k-points) and 6 s (1,125 k-points) on 4 vCPUs (Intel Xeon 6975P-C).", "r²SCAN relaxation (6 atoms, 576 k-points, 4 steps): 6 s on 4 vCPUs (Intel Xeon 6975P-C).", "r²SCAN DFPT electron–phonon coupling with its ground state, Boltzmann resistivity and Eliashberg equations (6 atoms, 288 k-points, 36-point q-mesh, 7,776-point fine k- and q-mesh): 42 min on 60 vCPUs (Intel Xeon).", "Together these used 42 vCPU-hours."]}}